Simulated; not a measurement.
{"formula": "TaWMoCr", "space_group": "F-43m", "property": "relaxed structure and formation energy", "method": {"name": "r²SCAN", "program": "dft", "known_error": "On alloys and other crystals with few anions or none in our tests, it missed measured formation enthalpies by 0.05 eV per atom and volumes by 1.5% on average. Its competing phases and elements may have used any of our builds. Put on one zero, their energies agreed within 0.13 meV per atom in nine of ten, but about one magnetic run in fifty ended in another state."}, "notes": ["A learned potential took the relaxation's first steps, and DFT finished it. No distortion of lower symmetry was looked for, except any that an order of spins or orbitals brings, so the crystal may be unstable against one.", "The values with spin–orbit coupling rest on a further run, with no atom moved. All the others leave it out.", "The hull is built from a list of measured and predicted phases of these elements, in the same method. Most of those were relaxed by a learned potential and then loosely by DFT, which in a few left the potential's cell as it was.", "In our tests the cohesive energies of 22 transition metals missed by 0.4 eV per atom on average, and a compound carries its elements' errors in proportion.", "The states at the Fermi level are averaged over about 0.1 eV.", "Our list of phases has no other structure of this formula, so none was compared.", "r²SCAN puts the magnetic metals Cr, Fe and Co too low in energy beside many of their compounds, so one that has been made can seem unstable, most of all where that element is among its competing phases. In our tests, the formation energies of CoSb, Co₂P, Zr₂Co, HfCo₂, FeGe, FeSi and Cr₃Si lay about 0.1 to 0.2 eV per atom above measured ones, but those of Pt's alloys with Cr or Fe (CrPt₃, FePt, FePt₃ and Fe₃Pt) lay about as far below."], "values": {"formation_energy_eV_per_atom": 0.011, "energy_above_hull_meV_per_atom": 133, "cohesive_energy_eV_per_atom": 6.25, "band_gap_eV": 0.0, "states_at_fermi_level_per_eV_per_atom": 0.54, "unenhanced_sommerfeld_coefficient_mJ_per_K2_per_mol_of_atoms": 1.28, "density_g_per_cm3": 14.02, "volume_Å3_per_atom": 15.18, "magnetic_order": "none", "list_of_orders": [{"order": "parallel spins (0.2 μB on Cr)", "energy_meV_per_magnetic_atom": -1.0}, {"order": "no moments", "energy_meV_per_magnetic_atom": 0}], "formation_energy_with_spin_orbit_eV_per_atom": 0.012, "band_gap_with_spin_orbit_eV": 0.0, "states_at_fermi_level_with_spin_orbit_per_eV_per_atom": 0.54, "dimensions_of_bonding": 3, "is_polar": false, "nearest_neighbours_Å": {"Ta–Cr": 2.7, "Ta–Mo": 2.7, "W–Mo": 2.7}, "neighbours": {"Ta": "4 Mo at 2.70 Å, 4 Cr at 2.70 Å and 6 W at 3.12 Å", "W": "4 Mo at 2.70 Å, 4 Cr at 2.70 Å and 6 Ta at 3.12 Å", "Mo": "4 W at 2.70 Å, 4 Ta at 2.70 Å and 6 Cr at 3.12 Å", "Cr": "4 Ta at 2.70 Å, 4 W at 2.70 Å and 6 Mo at 3.12 Å"}, "lowest_mixture_of_other_formulas": [{"formula": "Ta3W2Mo3", "space_group": "Immm", "share_of_atoms": 0.581, "formation_energy_eV_per_atom": -0.181, "structure_is_by_analogy": true}, {"formula": "Cr", "share_of_atoms": 0.25}, {"formula": "TaW5", "space_group": "Cmmm", "share_of_atoms": 0.097, "formation_energy_eV_per_atom": -0.076, "structure_is_from": "Alexandria"}, {"formula": "Ta2W3Mo4", "space_group": "P-3m1", "share_of_atoms": 0.073, "formation_energy_eV_per_atom": -0.131, "structure_is_from": "Alexandria"}], "energy_above_that_mixture_meV_per_atom": 133}, "structure": {"cell": {"a": 6.239}, "sites": [["Ta", "4a", 0, 0, 0], ["W", "4b", 0.5, 0.5, 0.5], ["Mo", "4c", 0.25, 0.25, 0.25], ["Cr", "4d", 0.75, 0.75, 0.75]], "relaxed_in": "r²SCAN", "before_relaxation": {"source": "a calculated one from the Alexandria database", "space_group": "F-43m", "cell": {"a": 6.272}, "sites": [["Ta", "4a", 0, 0, 0], ["W", "4b", 0.5, 0.5, 0.5], ["Mo", "4c", 0.25, 0.25, 0.25], ["Cr", "4d", 0.75, 0.75, 0.75]]}}, "notes_on_the_results": {"notes": ["The formation energy is relative to bcc Ta, bcc W, bcc Mo and antiferromagnetic bcc Cr.", "No state is clearly lower than this one, of those found from five collinear starts. The list's distances and energies, per Cr, are from rougher runs with fewer k-points, on the structure relaxed from parallel spins. With the two compared states relaxed and with the full k-points, the lowest of them lies 1.3 meV per Cr below this state, which is too little to count."]}, "run_times": {"relaxation_and_ground_state": ["The learned potential PET-OMat, first guess at the structure, which DFT may not use (4 atoms): 12 s on 4 vCPUs (Intel Xeon).", "r²SCAN single point, 12 runs: from 8 s (4 atoms, 8×8×8 k-mesh, spin-polarised, light settings) to 1.8 min (8 atoms, 720 k-points, spin-polarised) on 4 vCPUs (Intel Xeon), summing to 6.6 min.", "r²SCAN single point, 2 runs (8 atoms, 1,728 k-points, spin-polarised): 29 to 31 s each on 16 vCPUs.", "r²SCAN relaxation, 5 runs (4 atoms): from 16 s (15×15×15 k-mesh, 4 steps) to 30 s (9×9×9 k-mesh, spin-polarised, 4 steps) on 4 vCPUs (Intel Xeon), summing to 1.9 min.", "r²SCAN relaxation, 10 runs: from 13 s (4 atoms, 15×15×15 k-mesh, spin-polarised, 5 steps) to 34 s (8 atoms, 720 k-points, 4 steps) on 16 vCPUs, summing to 3.0 min.", "r²SCAN single point (4 atoms, 8×8×8 k-mesh, spin-polarised, light settings): 11 s on 4 vCPUs (Intel Xeon).", "r²SCAN single point with band energies (4 atoms, 9×9×9 k-mesh, bands at 132 k-points): 12 s on 4 vCPUs (Intel Xeon).", "r²SCAN single point with density of states (4 atoms, 13×13×13 k-mesh): 11 s on 4 vCPUs (AMD EPYC).", "r²SCAN+SOC single point with density of states (4 atoms, 13×13×13 k-mesh): 11 s on 16 vCPUs (AMD EPYC).", "Together these used 1.8 vCPU-hours."]}}